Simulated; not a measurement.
{"material": "amorphous SiO₂/largely crystalline HfO₂ with an oxide layer of 75% V and 25% Ca", "family": "dipole layers between amorphous silica and largely crystalline hafnia", "design": {"dopant": "Ca", "codopant": "V", "share": 75}, "added_cations_1e14_per_cm2": {"Ca": 1.81, "V": 5.44}, "method": "Learned potentials made this structure. NEP89 quenched the two films, and PET-MAD relaxed them, and then, with every mass set to 25 u, melted the middle of the stack at 5000 K, held it at 3200 K for 4.5 ps, cooled it to 1400 K in 9 ps and then to 100 K, and relaxed it. r²SCAN at 500 eV (PAW, Γ point, dipole correction) then relaxed it for up to 12 steps, towards 0.12 eV/Å. Atoms tagged 0 stayed where the potentials put them, and those tagged 2 moved as one body. The undoped stacks' and crystalline oxides' values were calculated beforehand in the DFT code, with the same PAW files. A threshold shift is the vacuum step of a blank, which is the same stack with a layer of HfO₂, less this stack's.", "check_against_measurements": "This method missed its check: for six elements, differences between mean shifts were 0.32 V off, where 0.25 was allowed and predicting no change gives 0.44. That supports a large change's direction, and not its size. The other quantities are unchecked. No measured shift was compared for Ca. No measured shift was compared for V.", "limits": "There is no silicon channel, gate metal or fixed charge, and the layer was put at the interface by hand. The potentials have no explicit long-range electrostatics. PET-MAD's energies favour large dipoles more than r²SCAN's do, so it probably exaggerates differences between layers. The slab's free faces can set its gap. The melt's height is fixed by an assumed volume for each oxide, which the added thickness mostly repeats.", "note": "This is one small glass. Its step scatters from glass to glass by 0.6 to 1.2 V, depending on the layer, so only the mean of many is a prediction. A state's shares are as the DFT code divides it among the atoms, and another division would give other shares.", "zero_of_the_shifts": "The blank only adds HfO₂ to HfO₂, which should shift nothing, yet its vacuum step lies 0.26 ± 0.05 V from that of the stack with no layer, for an unknown cause. So the zero of these shifts is unsure by about that much, and those from the blank were mostly more negative than the measured ones.", "threshold_shift_of_all_cells_V": {"mean": -0.392, "standard_error": 0.072, "cells": 125, "mean_from_the_stack_with_no_layer": -0.116}, "r2SCAN": {"vacuum_step_hafnia_less_silica_eV": -1.198, "slab_gap_eV": 2.46, "highest_filled_state_shares": {"Si": 0.02, "O": 0.94, "Hf": 0.02, "V": 0.01, "Ca": 0.01}, "lowest_empty_state_shares": {"Si": 0.0, "O": 0.26, "Hf": 0.01, "V": 0.72, "Ca": 0.0}, "threshold_shift_V": -0.715, "largest_force_left_eV_per_angstrom": 0.11, "dopants": {"Ca": {"effective_coordination_number": 5.25, "oxygen_bond_angstrom": 2.384, "share_of_its_oxygens_on_Si": 0.25, "share_of_its_oxygens_on_Hf": 0.83}, "V": {"effective_coordination_number": 3.98, "oxygen_bond_angstrom": 1.73, "share_of_its_oxygens_on_Si": 0.26, "share_of_its_oxygens_on_Hf": 0.61}}, "Si_O_Si_bridges": 43, "oxygens_on_one_Si": 10, "O_O_bonds": 0}, "structure_from_the_learned_potentials": {"cell_angstrom": [10.5, 10.5, 30.0], "elements": "Si Si O O O O Si Si O Si Si Si O O Si O O O O O Si Si Si O Si Si O O Si Si O Si O O O O O Si Si O O O O O O O O O O O Si O Si O O O Si O O O Si O O O O O O O O Si Si O O O O O O O O Hf Hf O Hf Hf O O Hf O O Hf Hf O O O Hf O O O O O O O Hf O O Hf Hf Hf Hf O O Hf Hf O O O Hf Hf O O O O O O Hf O O Hf Hf O O O O Hf O O Hf O O O Hf O Hf O O O O O O O O O O V V O O V O Ca O O V Ca V O O O V", "tags": "0101000101110111110101010110000011101111000110111011010110100001100110101222221122222221122112121212111111122221122122211121221212122111112211111111111111111111111111111", "positions_angstrom": [[0.085, 1.847, 6.51], [1.134, 8.23, 9.6], [5.733, 1.923, 9.172], [1.788, 3.157, 11.254], [9.48, 2.924, 5.879], [9.494, 8.159, 6.45], [8.336, 3.964, 6.505], [3.582, 8.658, 11.265], [6.788, 7.422, 6.22], [3.324, 3.416, 11.51], [6.807, 2.094, 10.408], [4.649, 1.777, 15.27], [6.843, 3.628, 5.931], [4.552, 5.933, 14.324], [4.427, 6.054, 12.711], [2.916, 4.44, 15.912], [3.502, 4.791, 12.3], [9.676, 7.862, 13.271], [8.656, 5.58, 6.401], [8.263, 2.467, 17.243], [0.212, 9.227, 6.801], [0.243, 3.316, 11.444], [4.4, 2.756, 8.777], [10.28, 1.815, 11.9], [8.275, 7.118, 6.882], [8.695, 7.263, 10.061], [2.0, 8.939, 10.826], [4.267, 8.167, 5.438], [3.259, 9.254, 6.189], [3.869, 7.798, 8.557], [1.657, 8.867, 6.077], [5.261, 3.991, 6.192], [5.609, 1.669, 16.628], [8.168, 5.858, 10.678], [7.636, 0.295, 15.51], [4.216, 2.88, 5.567], [3.697, 7.446, 12.343], [4.92, 0.843, 12.444], [9.295, 4.285, 13.792], [3.873, 3.575, 10.019], [1.594, 2.156, 5.961], [10.28, 0.24, 6.314], [2.362, 7.375, 8.985], [5.856, 5.906, 11.964], [4.197, 10.004, 11.906], [8.092, 7.309, 8.502], [8.285, 1.741, 9.795], [4.523, 8.185, 9.993], [6.861, 3.604, 11.049], [3.715, 9.208, 7.759], [7.214, 5.056, 11.71], [8.16, 8.424, 11.103], [5.203, 6.975, 6.118], [7.929, 4.908, 13.17], [8.313, 3.641, 8.086], [8.817, 10.37, 12.82], [8.512, 8.734, 12.691], [0.012, 2.103, 8.111], [10.34, 7.347, 10.052], [4.516, 6.73, 7.557], [3.172, 1.799, 6.238], [5.078, 5.465, 5.492], [3.427, 1.845, 7.849], [10.404, 4.359, 12.601], [10.025, 3.693, 10.069], [3.462, 0.288, 5.681], [4.916, 3.97, 7.804], [3.96, 2.121, 12.198], [6.312, 1.107, 11.621], [9.313, 2.744, 8.979], [4.389, 4.661, 15.337], [0.502, 9.185, 8.419], [8.924, 2.681, 14.034], [4.273, 4.295, 22.749], [1.797, 2.539, 24.507], [4.606, 6.044, 24.56], [9.855, 2.537, 24.561], [1.797, 6.042, 24.507], [7.858, 9.5, 20.817], [2.426, 8.163, 17.156], [3.163, 9.541, 23.034], [7.046, 9.543, 24.505], [5.751, 7.79, 24.135], [0.499, 4.286, 24.136], [4.273, 0.792, 22.75], [1.745, 7.792, 22.548], [0.498, 7.788, 24.135], [9.936, 6.056, 17.486], [3.207, 1.6, 15.942], [0.501, 0.787, 24.136], [8.414, 9.54, 23.033], [1.891, 9.543, 15.923], [5.214, 0.343, 20.113], [9.525, 0.789, 22.749], [1.049, 4.75, 16.467], [6.996, 7.788, 22.548], [1.547, 1.327, 18.556], [1.797, 9.54, 24.507], [6.573, 6.524, 18.326], [7.047, 6.043, 24.508], [8.745, 7.666, 19.144], [2.857, 9.653, 20.857], [7.135, 4.213, 20.404], [3.544, 4.402, 19.007], [6.198, 2.672, 19.536], [1.388, 7.953, 20.399], [1.903, 4.225, 20.294], [3.162, 6.044, 23.034], [5.748, 0.79, 24.136], [4.605, 9.54, 24.56], [7.043, 2.54, 24.505], [1.345, 0.893, 16.317], [7.27, 0.965, 20.3], [9.856, 6.038, 24.558], [1.746, 4.291, 22.55], [0.742, 8.503, 18.331], [8.412, 2.538, 23.035], [8.413, 6.038, 23.033], [4.603, 2.544, 24.562], [0.252, 9.598, 20.512], [2.822, 2.444, 20.833], [0.404, 6.143, 20.117], [9.523, 4.286, 22.75], [8.169, 2.592, 21.052], [3.163, 2.543, 23.033], [6.995, 0.79, 22.549], [8.738, 4.38, 19.052], [5.748, 4.292, 24.137], [10.108, 2.534, 18.334], [6.993, 4.292, 22.551], [8.287, 5.998, 20.931], [1.746, 0.793, 22.549], [9.524, 7.789, 22.746], [7.118, 7.604, 20.432], [5.904, 8.722, 16.393], [2.902, 6.025, 20.925], [1.099, 1.039, 20.525], [0.31, 2.858, 20.406], [4.274, 7.792, 22.747], [9.855, 9.538, 24.56], [9.536, 9.617, 18.601], [9.396, 0.957, 19.597], [4.287, 6.202, 19.316], [3.683, 9.999, 18.131], [5.781, 5.772, 20.579], [5.08, 0.761, 14.068], [10.056, 0.466, 17.228], [9.985, 5.005, 15.048], [1.551, 6.722, 16.178], [5.53, 4.977, 16.476], [8.722, 8.773, 16.572], [7.312, 6.891, 15.669], [2.919, 7.746, 19.167], [5.976, 6.672, 16.772], [4.198, 9.584, 19.652], [4.232, 7.012, 17.256], [4.869, 3.268, 14.657], [9.489, 6.008, 19.065], [5.294, 8.224, 19.809], [4.118, 2.165, 18.648], [7.223, 8.705, 13.757], [7.381, 0.106, 18.314], [7.293, 1.149, 16.913], [10.048, 7.33, 15.324], [7.337, 8.802, 15.552], [0.451, 2.788, 16.437], [0.457, 0.841, 14.387], [0.968, 4.202, 18.42], [9.684, 1.226, 13.403]]}, "structure_after_r2SCAN": {"cell_angstrom": [10.5, 10.5, 30.0], "elements": "Si Si O O O O Si Si O Si Si Si O O Si O O O O O Si Si Si O Si Si O O Si Si O Si O O O O O Si Si O O O O O O O O O O O Si O Si O O O Si O O O Si O O O O O O O O Si Si O O O O O O O O Hf Hf O Hf Hf O O Hf O O Hf Hf O O O Hf O O O O O O O Hf O O Hf Hf Hf Hf O O Hf Hf O O O Hf Hf O O O O O O Hf O O Hf Hf O O O O Hf O O Hf O O O Hf O Hf O O O O O O O O O O V V O O V O Ca O O V Ca V O O O V", "tags": "0101000101110111110101010110000011101111000110111011010110100001100110101222221122222221122112121212111111122221122122211121221212122111112211111111111111111111111111111", "positions_angstrom": [[0.085, 1.847, 6.51], [1.117, 8.212, 9.593], [5.733, 1.923, 9.172], [1.747, 2.836, 11.446], [9.48, 2.924, 5.879], [9.494, 8.159, 6.45], [8.336, 3.964, 6.505], [3.554, 8.595, 11.254], [6.788, 7.422, 6.22], [3.264, 3.303, 11.483], [6.826, 2.04, 10.384], [4.563, 1.586, 15.172], [6.843, 3.628, 5.931], [4.459, 5.768, 14.264], [4.344, 5.946, 12.652], [2.771, 4.217, 15.756], [3.378, 4.715, 12.226], [9.695, 7.925, 13.143], [8.656, 5.58, 6.401], [8.137, 2.251, 17.173], [0.212, 9.227, 6.801], [0.21, 3.181, 11.478], [4.4, 2.756, 8.777], [10.058, 1.741, 11.897], [8.275, 7.118, 6.882], [8.678, 7.228, 10.042], [1.975, 8.899, 10.835], [4.267, 8.167, 5.438], [3.259, 9.254, 6.189], [3.869, 7.798, 8.557], [1.657, 8.867, 6.077], [5.261, 3.991, 6.192], [5.456, 1.46, 16.562], [8.13, 5.824, 10.648], [7.549, 0.104, 15.465], [4.216, 2.88, 5.567], [3.65, 7.37, 12.327], [4.965, 0.755, 12.365], [9.233, 4.263, 13.758], [3.695, 3.528, 9.96], [1.594, 2.156, 5.961], [10.28, 0.24, 6.314], [2.362, 7.375, 8.985], [5.768, 5.79, 11.903], [4.182, 9.948, 11.851], [8.092, 7.309, 8.502], [8.293, 1.709, 9.749], [4.519, 8.137, 9.998], [6.876, 3.538, 11.039], [3.715, 9.208, 7.759], [7.172, 5.013, 11.666], [8.104, 8.396, 11.041], [5.203, 6.975, 6.118], [7.889, 4.906, 13.124], [8.313, 3.641, 8.086], [8.549, 10.344, 12.818], [8.43, 8.689, 12.627], [0.012, 2.103, 8.111], [10.323, 7.319, 10.033], [4.516, 6.73, 7.557], [3.172, 1.799, 6.238], [5.078, 5.465, 5.492], [3.427, 1.845, 7.849], [10.372, 4.264, 12.595], [10.08, 3.64, 10.08], [3.462, 0.288, 5.681], [4.916, 3.97, 7.804], [4.095, 2.088, 12.097], [6.361, 0.994, 11.551], [9.313, 2.744, 8.979], [4.259, 4.47, 15.243], [0.502, 9.185, 8.419], [8.835, 2.669, 14.055], [4.109, 4.143, 22.647], [1.632, 2.387, 24.405], [4.442, 5.892, 24.459], [9.691, 2.385, 24.459], [1.633, 5.89, 24.405], [7.73, 9.346, 20.736], [2.352, 8.06, 17.139], [2.999, 9.389, 22.932], [6.881, 9.391, 24.403], [5.586, 7.638, 24.033], [0.335, 4.135, 24.034], [4.109, 0.64, 22.648], [1.581, 7.64, 22.446], [0.334, 7.636, 24.033], [9.84, 5.96, 17.385], [3.076, 1.331, 15.703], [0.337, 0.636, 24.034], [8.25, 9.388, 22.932], [1.592, 9.298, 15.834], [5.081, 0.183, 19.985], [9.361, 0.637, 22.647], [0.928, 4.611, 16.377], [6.832, 7.636, 22.446], [1.44, 1.177, 18.452], [1.632, 9.388, 24.405], [6.481, 6.273, 18.279], [6.883, 5.891, 24.406], [8.603, 7.517, 19.028], [2.729, 9.533, 20.747], [7.001, 4.055, 20.292], [3.387, 4.251, 18.93], [6.067, 2.515, 19.42], [1.24, 7.789, 20.307], [1.726, 4.073, 20.194], [2.998, 5.892, 22.932], [5.584, 0.638, 24.034], [4.441, 9.389, 24.458], [6.879, 2.388, 24.404], [1.215, 0.736, 16.211], [7.149, 0.802, 20.184], [9.692, 5.886, 24.456], [1.581, 4.139, 22.449], [0.642, 8.323, 18.265], [8.248, 2.386, 22.933], [8.249, 5.887, 22.931], [4.439, 2.392, 24.46], [0.117, 9.444, 20.408], [2.669, 2.296, 20.738], [0.263, 5.991, 20.018], [9.359, 4.134, 22.648], [8.021, 2.441, 20.94], [2.999, 2.391, 22.932], [6.831, 0.638, 22.447], [8.61, 4.227, 18.929], [5.584, 4.14, 24.035], [9.962, 2.371, 18.223], [6.829, 4.14, 22.449], [8.148, 5.838, 20.821], [1.582, 0.641, 22.447], [9.36, 7.638, 22.644], [6.994, 7.453, 20.337], [5.879, 8.432, 16.36], [2.736, 5.868, 20.835], [0.96, 0.885, 20.421], [0.16, 2.7, 20.311], [4.11, 7.641, 22.645], [9.691, 9.386, 24.458], [9.418, 9.454, 18.513], [9.273, 0.801, 19.502], [4.141, 6.03, 19.286], [3.555, 9.821, 18.002], [5.632, 5.611, 20.526], [5.1, 0.622, 13.978], [9.966, 0.273, 17.149], [9.95, 5.023, 14.972], [1.601, 6.528, 16.224], [5.351, 4.779, 16.433], [8.724, 8.528, 16.371], [7.197, 6.571, 15.588], [2.827, 7.623, 19.136], [5.839, 6.454, 16.756], [4.062, 9.416, 19.547], [4.148, 6.86, 17.252], [4.782, 3.09, 14.583], [9.356, 5.853, 18.935], [5.178, 8.075, 19.715], [3.985, 2.03, 18.596], [7.151, 8.455, 13.667], [7.289, -0.142, 18.224], [7.155, 0.928, 16.825], [10.42, 7.534, 15.115], [7.302, 8.354, 15.451], [0.339, 2.623, 16.333], [0.265, 0.681, 14.31], [0.804, 4.056, 18.326], [9.471, 1.16, 13.404]]}, "run_times": ["melt and quench of 2 cells with the learned potential PET-MAD, 64 runs (169 atoms): 3,159 to 12,857 s each on 4 vCPUs (AMD EPYC, Intel Xeon).", "r²SCAN relaxation, 128 runs (169 atoms): 112 to 1,063 s each on 16 vCPUs (AMD EPYC, Intel Xeon).", "HSE06 single point, 4 runs (169 atoms): 953 to 1,256 s each on 16 vCPUs (AMD EPYC, Intel Xeon)."]}